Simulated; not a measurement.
{"formula": "Rb3CaPb2Br9", "space_group": "P-3m1", "property": "band gap", "method": {"name": "HSE06, without phonons or spin–orbit coupling, but for the values that name the coupling", "program": "dft", "known_error": "In our tests on ten halides of Tl or Pb, HSE06 without spin–orbit coupling missed the measured gap by 0.3 eV on average, either way."}, "notes": ["The change that spin–orbit coupling makes to the gap is from HSE06 made self-consistent with it.", "In our tests on five halides of Tl or Pb, HSE06's gap with the coupling was 0.4 to 1.0 eV narrower than the measured one."], "structure": {"cell": {"a": 8.169, "c": 10.132}, "sites": [["Rb", "1a", 0, 0, 0], ["Rb", "2d", "1/3", "2/3", 0.3592], ["Ca", "1b", 0, 0, 0.5], ["Pb", "2d", "1/3", "2/3", 0.8305], ["Br", "3e", 0.5, 0, 0], ["Br", "6i", 0.164, 0.836, 0.6587]], "relaxed_in": "r²SCAN+rVV10", "starting_structure": "a calculated one from the Alexandria database"}, "values": {"band_gap_eV": 3.62, "gap_type": "direct", "valence_top_at": "Γ", "conduction_bottom_at": "Γ", "least_direct_gap_eV": 3.62, "band_gap_with_spin_orbit_eV": 2.68, "least_direct_gap_with_spin_orbit_eV": 2.68}, "ground_state": {"method": "r²SCAN+rVV10", "program": "dft", "energy_above_hull_meV_per_atom": 78, "band_gap_eV": 3.29, "band_gap_with_spin_orbit_eV": 2.34, "magnetic_order": "none"}, "run_times": {"this_property": ["HSE06 single point with band energies (15 atoms, 18 k-points, bands at 1 k-point): 9 s on 16 vCPUs (AMD EPYC).", "HSE06 single point (15 atoms, 9 k-points): 15 s on 16 vCPUs (Intel Xeon).", "HSE06+SOC single point (15 atoms, 9 k-points): 72 s on 16 vCPUs (Intel Xeon).", "Together these used 26 vCPU-minutes."]}}